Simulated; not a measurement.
{"formula": "ScCu2", "space_group": "I4/mmm", "property": "relaxed structure and ground state", "method": {"name": "MS2", "program": "VASP 6.6.1", "in_general": "The crystal is relaxed with density functional theory in VASP, a plane-wave PAW code, using MS2, a meta-GGA functional, with spin. DFT starts from a learned potential's guess (PET-MAD or PET-OMat) where that lies near the starting structure, and from the starting structure too where the guess goes far. A few collinear magnetic orders are tried wherever a moment survives, and the relaxation keeps the starting symmetry unless such an order lowers it. All this is at 0 K, for perfectly ordered crystals, without zero-point energy, spin–orbit coupling, a Hubbard U or long-range dispersion forces. VASP gives the energies, forces and stresses, and our own optimiser moves the atoms and the cell, with the stress corrected for the finite cutoff. In our tests, runs on one structure settled in states up to 0.17 eV per atom apart, and volumes were up to 8% too small."}, "structure": {"cell": {"a": 3.258, "c": 8.33}, "sites": [["Sc", "2a", 0, 0, 0], ["Cu", "4e", 0, 0, 0.3243]], "relaxed_in": "MS2", "starting_structure": "a calculated one from the Materials Project", "before_relaxation": {"space_group": "I4/mmm", "cell": {"a": 3.276, "c": 8.326}, "sites": [["Sc", "2a", 0, 0, 0], ["Cu", "4e", 0, 0, 0.3262]]}}, "values": {"volume_Å3_per_atom": 14.74, "density_g_per_cm3": 6.46, "formation_energy_eV_per_atom": -0.238, "band_gap_eV": 0.0, "magnetic_order": "none"}, "notes_on_the_results": {"notes": ["Relaxed ScCu₂: space group I4/mmm, 3 atoms in the primitive cell, 14.74 Å³ per atom, 6.46 g/cm³", "Neighbours: Sc has 10 Cu (2 at 2.70 and 8 at 2.73 Å) and 4 Sc at 3.26 Å. Cu has 5 Cu (4 at 2.61 and 1 at 2.93 Å) and 5 Sc (1 at 2.70 and 4 at 2.73 Å).", "Formation energy: −0.238 eV per atom, from hcp Sc (space group P6_3/mmc, ferromagnetic in MS2, unlike the real metal) and fcc Cu (space group Fm-3m).", "Magnetism: no moments. No lower state came from starting with parallel spins.", "Band gap (MS2): none, so it is a metal. The density of states at the Fermi level, averaged over about 0.1 eV, is 0.38 per eV per atom."]}, "run_times": {"this_calculation": ["VASP, MS2 single point, 3 runs (3 atoms, light settings): from 46 s (512 k-points) to 1.7 min (512 k-points, spin-polarised) on 4 vCPUs, summing to 3.6 min.", "The learned potential PET-OMat, finite-difference Hessian to precondition DFT's relaxation, 2 runs (3 atoms): 8 to 13 s each on 4 vCPUs (AMD EPYC).", "VASP, MS2 relaxation (3 atoms, 512 k-points, 3 steps): 3.4 min on 4 vCPUs (AMD EPYC).", "VASP, MS2 relaxation (3 atoms, 3,087 k-points, 3 steps): 4.9 min on 16 vCPUs (AMD EPYC).", "VASP, MS2 single point with band energies (3 atoms, 972 k-points, bands at 210 k-points): 3.7 min on 4 vCPUs (AMD EPYC).", "Together these used 2.0 vCPU-hours."]}}